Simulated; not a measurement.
{"formula": "Sr6Cu(CN2)2N3", "space_group": "P2_1/c", "property": "band gap under pressure", "method": {"name": "r²SCAN, from cells of slightly less and more volume with the shape and atoms relaxed, at 0 K", "program": "dft", "known_error": "In our tests of r²SCAN on nine mostly stiff crystals without moments, the gap's dE/d ln V was on average 1.0 eV from the measured one and its dE/dP 7 meV per GPa, though a soft crystal's error per GPa can be many times that."}, "notes": ["The remaining notes are on the crystal's structure and ground state.", "The gap in r²SCAN is typically 20 to 30% too narrow, by our tests."], "caution": "Some of these results are doubtful; see the notes after them.", "structure": {"cell": {"a": 3.847, "b": 9.885, "c": 14.662, "beta": 92.04}, "sites": [["Sr", "4e", 0.0075, 0.0723, 0.6092], ["Sr", "4e", 0.467, 0.2458, 0.4446], ["Sr", "4e", 0.4683, 0.1022, 0.1666], ["Cu", "2a", 0, 0, 0], ["C", "4e", 0.1703, 0.7282, 0.7165], ["N", "2d", 0.5, 0, 0.5], ["N", "4e", 0.0142, 0.6683, 0.1924], ["N", "4e", 0.021, 0.6706, 0.4445], ["N", "4e", 0.3554, 0.6327, 0.7416]], "relaxed_in": "r²SCAN", "starting_structure": "a calculated one from the Open Quantum Materials Database"}, "values": {"gap_slope_with_pressure_meV_per_GPa": -6.9, "gap_slope_with_log_volume_eV": 0.43, "least_direct_gap_slope_with_log_volume_eV": 0.43, "hydrostatic_bulk_modulus_GPa": 62.7}, "ground_state": {"method": "r²SCAN", "program": "dft", "energy_above_hull_meV_per_atom": 0, "band_gap_eV": 1.5, "magnetic_order": "none"}, "notes_on_the_results": {"notes": ["With 2% less and more volume (steps of 0.02 in ln V), and the shape and atoms relaxed, the pressure changes by +1.31 and −1.19 GPa, which is a bulk modulus of 62.7 GPa. Each 1% of volume changes a by 0.40%, b by 0.24% and c by 0.36%, and the angles too.", "The r²SCAN gap changes by −10 meV when squeezed and by +7 meV when stretched, so dE/d ln V is 0.43 eV and dE/dP is −6.9 meV per GPa.", "The gap stays direct, so the least direct gap has nearly the same slope.", "A slope of under 1 eV in the volume is within the method's error, so even its sign is unsure."]}, "run_times": {"this_property": ["r²SCAN relaxation in a fixed cell, 7 runs (32 atoms, 72 k-points): from 33 s (3 steps) to 53 s (5 steps) on 16 vCPUs (AMD EPYC), summing to 4.9 min.", "r²SCAN single point with band energies, 3 runs (32 atoms, 20 k-points, bands at 27 k-points): 12 to 16 s each on 16 vCPUs (AMD EPYC), summing to 41 s.", "Together these used 89 vCPU-minutes."]}}